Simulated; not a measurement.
{"formula": "Mg7Mn", "space_group": "P-6m2", "property": "magnetocrystalline anisotropy and orbital moments", "method": {"name": "r²SCAN with spin–orbit coupling, in the projected form, by second variation, summed by tetrahedra", "program": "dft", "known_error": "On 20 ferromagnetic metals in our tests, given their measured structures and orders, it had the measured easy direction for 16 and the anisotropy constant within a factor of two for 10, but another order can reverse its sign. r²SCAN has no unique form for spins that can tilt. On 60 random magnets with small cells, in the DFT code but with smearing, older PAW data and coarser k-meshes, the spin–orbit part in its multicollinear form, which we trust less, differed from the projected form's by a median of 21%, and had the other sign for 6. In the projected form, second variation came within 10% of self-consistent runs for 56 of the 58 of those that had both."}, "notes": ["The anisotropy field is 2K/M, the magnetic hardness is √(K/μ₀M²), and the bound on the energy product is for a coercivity as large as that field.", "The anisotropy is for 0 K, and includes the dipolar energy. We haven't tested the orbital moments against measurements.", "An element's sites are numbered as they come in the structure.", "The remaining notes are on the crystal's structure and ground state.", "r²SCAN can give a metal moments that are too large, or that the real one lacks, and can choose the wrong order."], "structure": {"cell": {"a": 6.276, "c": 5.028}, "sites": [["Mg", "1a", 0, 0, 0], ["Mg", "3j", 0.4959, 0.5041, 0], ["Mg", "3k", 0.8329, 0.1671, 0.5], ["Mn", "1d", "1/3", "2/3", 0.5]], "relaxed_in": "r²SCAN", "starting_structure": "a calculated one from the Alexandria database"}, "values": {"anisotropy_constant_MJ_per_m3": 0.013, "anisotropy_energy_meV_per_magnetic_atom": 0.014, "easy_axis": "c", "direction_is_clear_of_the_k_point_error": true, "anisotropy_field_T": 0.11, "magnetic_hardness_parameter": 0.44, "bound_on_the_energy_product_kJ_per_m3": 16, "spin_magnetisation_T": 0.29, "orbital_moments_μB": {"spins along c": {"Mn": 0.017}, "spins along a": {"Mn": 0.014}}}, "ground_state": {"method": "r²SCAN", "program": "dft", "energy_above_hull_meV_per_atom": 44, "magnetic_order": "ferromagnetic"}, "notes_on_the_results": {"notes": ["Spin–orbit coupling is added to the collinear state by second variation. In r²SCAN the spin moments within atomic spheres are Mg1 0.05, Mg3 −0.04, Mn 4.35 μB.", "The easy axis is c. Spins at right angles to it, along a, cost 0.0142 meV per magnetic atom more, so K = 0.0132 MJ/m³, to within about 0.0045 from the k-points and how they are summed.", "In meV per magnetic atom, the energy along a less that along c is made of +0.0068 from spin–orbit coupling in second variation with smearing, −0.0030 from removing the smearing and +0.0104 from the dipolar fields between the atoms (without a sample's shape). Half the change in each element's spin–orbit energy is Mg −0.0018, Mn +0.0083. That splits what two elements cause together equally between them, and would add up to the first part if second order were exact.", "Orbital moments are means over a site's atoms, projected on orthogonalised (Löwdin) atomic orbitals, in second variation, and positive where parallel to the atom's spin.", "The dipolar part is summed over the spin density of the run without spin–orbit coupling. It leaves out each atom's field on itself, taking an atom to be all the points that lie nearest to it. With touching spheres as the atoms, it would be +0.0113 meV per magnetic atom, in place of +0.0104.", "In its projected form, r²SCAN sees the spin density only along the direction that is being tested, so a tilt of the spins away from that direction has no exchange field.", "The finest k-mesh has 2,304 points. The directions' energies are summed on it by tetrahedra, which have no smearing but converge more slowly with the k-mesh. The density, the spin and orbital moments and the elements' shares have a Gaussian smearing of 0.1 eV. The PAW data and the cutoff, of 528 eV, are the defaults of the DFT code."]}, "run_times": {"this_property": ["r²SCAN single point (8 atoms, 288 k-points, spin-polarised): 48 s on 4 vCPUs (Intel Xeon).", "NumPy and SciPy, dipolar sum over the spin density: 8 s on 4 vCPUs (Intel Xeon).", "r²SCAN single point with force-theorem magnetic anisotropy, continued from the converged state (8 atoms, 288 k-points, 2,304-point k-mesh for the non-self-consistent bands, spin-polarised): 3.6 min on 4 vCPUs (Intel Xeon).", "Together these used 18 vCPU-minutes."]}}